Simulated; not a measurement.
{"formula": "CeIr2", "space_group": "Fd-3m", "property": "relaxed structure and ground state", "method": {"name": "PBE+D3", "program": "dft", "in_general": "The crystal is relaxed with density functional theory in a plane-wave PAW code, using PBE+D3, with spin. That is PBE, a GGA functional, with the D3(BJ) correction for dispersion forces. DFT starts from a learned potential's guess (PET-MAD or PET-OMat) where that lies near the starting structure, and from the starting structure too where the guess goes far. A few collinear magnetic orders are tried wherever a moment survives, and the relaxation keeps the starting symmetry unless such an order lowers it. All this is at 0 K, for perfectly ordered crystals, without zero-point energy, spin–orbit coupling or a Hubbard U."}, "notes": ["Ce's 4f electrons are in the valence. Functionals often place such levels poorly, and we haven't tested PBE+D3 on them."], "structure": {"origin_choice": 2, "cell": {"a": 7.55}, "sites": [["Ce", "8a", 0.125, 0.125, 0.125], ["Ir", "16d", 0.5, 0.5, 0.5]], "relaxed_in": "PBE+D3", "starting_structure": "a calculated one from the Materials Project", "before_relaxation": {"space_group": "Fd-3m", "origin_choice": 2, "cell": {"a": 7.595}, "sites": [["Ce", "8a", 0.125, 0.125, 0.125], ["Ir", "16d", 0.5, 0.5, 0.5]]}}, "values": {"volume_Å3_per_atom": 17.93, "density_g_per_cm3": 16.19, "formation_energy_eV_per_atom": -0.732, "band_gap_eV": 0.0, "magnetic_order": "none"}, "notes_on_the_results": {"notes": ["Relaxed CeIr₂: space group Fd-3m, 6 atoms in the primitive cell, 17.93 Å³ per atom, 16.19 g/cm³", "Neighbours: Ce has 12 Ir at 3.13 Å and 4 Ce at 3.27 Å. Ir has 6 Ir at 2.67 Å and 6 Ce at 3.13 Å [icosahedron].", "Formation energy: −0.732 eV per atom, from fcc Ce (space group Fm-3m) and fcc Ir (space group Fm-3m).", "Magnetism: no moments. No lower state came from starting with parallel or opposed spins.", "Band gap (PBE+D3): none, so it is a metal. The density of states at the Fermi level, averaged over about 0.1 eV, is 1.72 per eV per atom."]}, "run_times": {"this_calculation": ["PBE+D3 single point, 16 runs: from 2 s (6 atoms, 432 k-points, light settings) to 69 s (12 atoms, 256 k-points, spin-polarised, light settings) on 4 vCPUs, summing to 7.1 min.", "PBE+D3 relaxation (6 atoms, 7×7×7 k-mesh, 5 steps): 41 s on 4 vCPUs (Intel Xeon).", "PBE+D3 single point with band energies (6 atoms, 432 k-points, bands at 72 k-points): 4 s on 4 vCPUs (AMD EPYC).", "s-dftd3, D3 dispersion energies at several volumes (6 atoms): 1 s on 4 vCPUs (AMD EPYC).", "Together these used 31 vCPU-minutes."]}}